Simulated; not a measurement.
{"formula": "Ca6Au5Sn", "space_group": "Immm", "property": "relaxed structure and formation energy", "method": {"name": "r²SCAN", "program": "dft", "known_error": "On alloys and other crystals with few anions or none in our tests, it missed measured formation enthalpies by 0.05 eV per atom and volumes by 1.5% on average. Its competing phases and elements may have used any of our builds. Put on one zero, their energies agreed within 0.13 meV per atom in nine of ten, but about one magnetic run in fifty ended in another state."}, "notes": ["A learned potential took the relaxation's first steps, and DFT finished it. No distortion of lower symmetry was looked for, except any that an order of spins or orbitals brings, so the crystal may be unstable against one.", "The values with spin–orbit coupling rest on a further run, with no atom moved. All the others leave it out.", "The hull is built from a list of measured and predicted phases of these elements, in the same method. Most of those were relaxed by a learned potential and then loosely by DFT, which in a few left the potential's cell as it was.", "In our tests the cohesive energies of 22 transition metals missed by 0.4 eV per atom on average, and a compound carries its elements' errors in proportion.", "The states at the Fermi level are averaged over about 0.1 eV.", "A label such as Ca1 counts that element's sites, in the structure's order.", "The formation energy is relative to fcc Ca, fcc Au and grey Sn.", "Our list of phases has no other structure of this formula, so none was compared.", "r²SCAN puts grey tin, the reference for Sn, about 0.1 eV per atom too far below white tin, the metal (against the real difference in Mehl et al., arXiv:2010.07168). So a metal's formation energy can be about 0.1 eV too high for each Sn atom, as our fit to measured intermetallics also finds, with a wide scatter. That changes its energy above the hull only where elemental Sn is a competing phase."], "structure": {"cell": {"a": 5.074, "b": 7.469, "c": 15.368}, "sites": [["Ca", "4g", 0, 0.2399, 0], ["Ca", "8l", 0, 0.2539, 0.3306], ["Au", "2b", 0, 0.5, 0.5], ["Au", "4i", 0, 0, 0.1672], ["Au", "4j", 0.5, 0, 0.337], ["Sn", "2c", 0.5, 0.5, 0]], "relaxed_in": "r²SCAN", "before_relaxation": {"source": "a calculated one from the Alexandria database", "space_group": "Immm", "cell": {"a": 5.141, "b": 7.445, "c": 15.563}, "sites": [["Ca", "4g", 0, 0.2405, 0], ["Ca", "8l", 0, 0.2535, 0.33], ["Au", "2b", 0, 0.5, 0.5], ["Au", "4i", 0, 0, 0.1676], ["Au", "4j", 0.5, 0, 0.3382], ["Sn", "2c", 0.5, 0.5, 0]]}}, "values": {"formation_energy_eV_per_atom": -0.795, "energy_above_hull_meV_per_atom": 43, "cohesive_energy_eV_per_atom": 3.53, "band_gap_eV": 0.0, "states_at_fermi_level_per_eV_per_atom": 0.5, "unenhanced_sommerfeld_coefficient_mJ_per_K2_per_mol_of_atoms": 1.18, "density_g_per_cm3": 7.66, "volume_Å3_per_atom": 24.27, "magnetic_order": "none", "formation_energy_with_spin_orbit_eV_per_atom": -0.796, "band_gap_with_spin_orbit_eV": 0.0, "states_at_fermi_level_with_spin_orbit_per_eV_per_atom": 0.5, "dimensions_of_bonding": 3, "is_polar": false, "nearest_neighbours_Å": {"Ca–Au": 3.11, "Ca–Sn": 3.2}, "neighbours": {"Ca1": "6 Au (2 at 3.11, 2 at 3.13 and 2 at 3.17 Å), 2 Sn at 3.20 Å and 5 Ca (1 at 3.58 and 4 at 3.64 Å)", "Ca2": "7 Au at 3.13 to 3.19 Å, 1 Sn at 3.22 Å and 5 Ca (2 at 3.55, 2 at 3.64 and 1 at 3.68 Å)", "Au1": "8 Ca (4 at 3.11 and 4 at 3.19 Å) and 4 Au at 3.61 Å", "Au2": "8 Ca (6 at 3.13 and 2 at 3.15 Å) and 6 Au (2 at 3.61, 2 at 3.64 and 2 at 3.74 Å)", "Au3": "8 Ca (2 at 3.16 and 6 at 3.17 Å) and 2 Sn at 3.57 Å", "Sn": "8 Ca (4 at 3.20 and 4 at 3.22 Å) and 4 Au at 3.57 Å"}, "lowest_mixture_of_other_formulas": [{"formula": "CaAu", "space_group": "P2_1/m", "share_of_atoms": 0.583, "formation_energy_eV_per_atom": -0.853, "structure_is_by_analogy": true}, {"formula": "Ca3Au3Sn", "space_group": "Pnma", "share_of_atoms": 0.292, "formation_energy_eV_per_atom": -0.839, "structure_is_by_analogy": true}, {"formula": "Ca2Sn", "space_group": "Pnma", "share_of_atoms": 0.125, "formation_energy_eV_per_atom": -0.766, "structure_is_from": "the Materials Project"}], "energy_above_that_mixture_meV_per_atom": 43}, "notes_on_the_results": {"notes": ["No lower state came from starting with parallel or opposed spins."]}, "run_times": {"relaxation_and_ground_state": ["The learned potential PET-MAD, first guess at the structure, which DFT may not use (12 atoms): 14 s on 4 vCPUs (AMD EPYC).", "r²SCAN single point, 9 runs (12 atoms): from 13 s (128 k-points, light settings) to 39 s (135 k-points, spin-polarised, light settings) on 4 vCPUs (AMD EPYC), summing to 3.8 min.", "r²SCAN single point, 3 runs: from 11 s (12 atoms, 135 k-points, spin-polarised, light settings) to 24 s (24 atoms, 64 k-points, spin-polarised, light settings) on 16 vCPUs (AMD EPYC), summing to 48 s.", "r²SCAN relaxation (12 atoms, 135 k-points, 5 steps): 12 s on 16 vCPUs (AMD EPYC).", "r²SCAN single point with band energies (12 atoms, 160 k-points, bands at 162 k-points): 24 s on 16 vCPUs (AMD EPYC).", "r²SCAN single point with density of states (12 atoms, 72 k-points, 576-point k-mesh for the density of states): 15 s on 16 vCPUs (AMD EPYC).", "r²SCAN+SOC single point with density of states (12 atoms, 72 k-points, 576-point k-mesh for the density of states): 47 s on 16 vCPUs (AMD EPYC).", "Together these used 55 vCPU-minutes."]}}